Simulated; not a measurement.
{"formula": "CaCuGe2O6", "space_group": "C2/c", "property": "a calculation that gave no result", "of": {"calculation": "magnetocrystalline anisotropy", "settings": {"functional": "r2SCAN", "self-consistent": false}}, "method": {"name": "magnetocrystalline anisotropy, for the crystal as relaxed in r²SCAN+U (U = 3 eV on Cu)", "program": "dft"}, "notes": ["The remaining notes are on the crystal's structure and ground state.", "A real form can lie above another if it is made at high pressure or temperature. DFT can also misrank two forms, as r²SCAN puts rutile above anatase, and hcp Co above bcc.", "In our tests on ten oxides and oxychlorides of divalent Cu, the gap in r²SCAN with a U missed measured ones by 0.4 eV on average, and was from 1.0 too narrow to 0.4 too wide.", "r²SCAN+U can choose the wrong magnetic order, or give one to a crystal that really has none."], "caution": "The crystal's structure or ground state is in some doubt; see the notes after the results.", "structure": {"cell": {"a": 10.274, "b": 9.067, "c": 5.376, "beta": 107.42}, "sites": [["Ca", "4e", 0, 0.1969, 0.25], ["Cu", "4e", 0, 0.5948, 0.25], ["Ge", "8f", 0.2178, 0.0988, 0.7871], ["O", "8f", 0.1053, 0.4054, 0.118], ["O", "8f", 0.142, 0.2621, 0.662], ["O", "8f", 0.1428, 0.0281, 0.0222]], "relaxed_in": "r²SCAN+U (U = 3 eV on Cu)", "starting_structure": "a measured one from the Crystallography Open Database"}, "ground_state": {"method": "r²SCAN+U", "program": "dft", "energy_above_hull_meV_per_atom": 34, "magnetic_order": "antiferromagnetic"}, "notes_on_the_results": {"notes": ["The anisotropy is not settled, since second variation couldn't be solved, and self-consistent runs alone aren't made for an order of so low a symmetry. The finest k-mesh has 75 points, with a smearing of 0.05 eV.", "The remaining notes are on the crystal's structure and ground state.", "Another structure of this formula, a measured one (COD 2100248) in space group P2_1/c, lies 8 meV per atom below the crystal."]}, "run_times": {"this_calculation": ["r²SCAN single point with force-theorem magnetic anisotropy, stopped by an error (20 atoms, 45 k-points, spin-polarised): 39 s on 16 vCPUs (AMD EPYC).", "r²SCAN single point (20 atoms, 45 k-points, spin-polarised): 65 s on 4 vCPUs (AMD EPYC).", "r²SCAN single point (20 atoms, 75 k-points, spin-polarised): 28 s on 16 vCPUs (AMD EPYC).", "pymatgen, Ewald sums of magnetic dipoles: 1 s on 4 vCPUs (AMD EPYC).", "Together these used 22 vCPU-minutes."]}}